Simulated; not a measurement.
{"formula": "Sc8GaSn2", "space_group": "C2/m", "property": "Bader charges", "method": {"name": "r²SCAN, with Bader's analysis of the density", "program": "our DFT code", "known_error": "In our tests on over 100 crystals, our DFT code's and VASP's mean charges of an element differed by 0.01 e in the median, and by about 0.3 e at most, in perchlorates, where our DFT code's match a calculation with all the electrons."}, "notes": ["Sites are numbered by element in the order of the structure's list, and are given only where an element's atoms differ by 0.05 e or more.", "A Bader charge is not an oxidation state: in a salt it's usually smaller, and in an alloy it also counts how the atoms share the space.", "Our own script averages the atoms' charges, and gives any maximum of the density on a bond between two like atoms of a non-metal or metalloid to those atoms.", "Electrons between the atoms, as in an electride, count as an atom's unless the density has a maximum there.", "The values leave out spin–orbit coupling."], "caution": "The crystal's structure or ground state is in some doubt; see the notes after the results.", "structure": {"cell": {"a": 18.086, "b": 4.751, "c": 6.188, "beta": 106.07}, "sites": [["Sc", "4i", 0.089, 0, 0.4668], ["Sc", "4i", 0.1518, 0, 0.0069], ["Sc", "4i", 0.2792, 0, 0.6775], ["Sc", "4i", 0.4817, 0, 0.2243], ["Ga", "2a", 0, 0, 0], ["Sn", "4i", 0.3227, 0, 0.2503]], "relaxed_in": "r²SCAN", "starting_structure": "a calculated one from the Alexandria database"}, "values": {"mean_charges_e": {"Sc": 0.99, "Ga": -2.83, "Sn": -2.57}, "charges_of_unlike_sites_e": {"Sc1": 1.1, "Sc2": 0.94, "Sc3": 1.08, "Sc4": 0.86}, "mean_basin_volumes_Å3": {"Sc": 16.9, "Ga": 38.2, "Sn": 41.1}}, "ground_state": {"method": "r²SCAN", "program": "our DFT code", "energy_above_hull_meV_per_atom": 115, "magnetic_order": "ferromagnetic", "kind_of_order_is_decided_in_this_method": false}, "notes_on_the_results": {"notes": ["The remaining notes are on the crystal's structure and ground state.", "The magnetic order is undecided, since the lowest states are too close to rank with confidence. DFT often gives a metal weak moments that the real one lacks, so this one's may not be real."]}, "run_times": {"this_property": ["Our DFT code, r²SCAN single point with Bader charges (11 atoms, 576 k-points, spin-polarised): 91 s on 16 vCPUs (AMD EPYC)."]}}